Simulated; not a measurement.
{"film": "amorphous In–Hf oxide (In:Hf = 5:1)", "defect": "an oxygen vacancy", "series": "Oxygen vacancies in amorphous In–Hf oxide (In:Hf = 5:1), from site to site", "method": "Plane-wave PAW DFT in our DFT code, at the one k-point (¼, ¼, ¼) and at the film's own fixed lattice. r²SCAN found the structures, with the middle of a smooth cutoff at 330 eV in the searches and then at 540 eV. HSE06, DD-PBE0 and HISS are single points at those structures, at 510 eV. DD-PBE0 has 1/ε∞ = 0.243 of exact exchange, by the film's calculated ε∞, and HISS is a double range-separated hybrid. An even number of electrons was relaxed without spin, and then tested for a lower magnetic state in r²SCAN, but in the hybrids only at saddles with a narrow gap. \"HSE06, relaxed\" is no single point, but has each structure converged again in HSE06. At each charge DFT relaxed starting structures about the site, and for a full shell that stayed there a learned potential proposed more. The lowest form at the site was taken, which needn't be the lowest in the cell. Where hops were searched, it then settled, step by step, into any lower minimum that it reaches with its electrons kept, either over less than 0.2 eV or, if that minimum is no hop away, by a way no higher than its lowest hop. Values are for the settled form unless they say otherwise. A vacancy lies at that O site of the perfect film which is left over when all O are matched to those by the least movement, so it can move while trapped electrons stay on some of the same metals. An ionised one often settles at another site, and its main level then includes that move. Annealing, which wasn't done, would let an ionised one find lower sites and the glass close up further about it, and so raise its levels. Where no other start held two electrons, some moved metals or an O by 1 to 3 Å to make room for them, and how fast such a form arises is unknown. A formation energy has the Fermi level at the conduction edge, counts O from ½O₂ and H from ½H₂ at rest, and has Kumagai and Oba's correction for a charge's images. A level (q/q′) is the Fermi level at which those charges tie. Levels are counted from the same method's conduction edge in the perfect cell, with its atoms at rest, so a negative one is in the gap and a positive one in the band. That edge is at Γ, from a 2×2×2 mesh. Electrons that spread over more than a quarter of the atoms are the band's, and give no value. Atoms' shares and charges, lengths and harmonic wavenumbers are r²SCAN's. A free energy adds the ideal gas and three modes for each atom that comes or goes, and no other change in the film's vibrations or edges. To see whether the glass itself had relaxed, each full shell's form was undone, with any missing O put back in the best of up to 25 holes. A form one hop away wasn't, and may include such a gain. It's the end of one of the lowest few hops, and others may end lower. A metal counts as bonded to O and to H within 2.65 and 2.45 Å for In and 2.75 and 2.45 Å for Hf. A bond to O is broken or made if it passes that by 0.15 Å on both sides. Coordinates are in Å from the O, the vacant site, the H or the middle of two H.", "film's_making": "The film is modelled by 6 cubic and periodic cells of 155 atoms, with no surface and no hydrogen of their own. They're fully oxidised (In at +3, Hf at +4), so no cation dopes them, and they have no carriers. A learned potential cooled each from a melt, at 30 K/ps from 1,900 to 700 K, at no pressure. Its cations began mixed at random, and cells so small can't show whether they would separate. 5 more of this film's cells were dropped for beginning to crystallise. r²SCAN relaxed the cells to zero pressure, though a cube keeps a shear stress, mostly of 1 to 2 GPa, and aged them: it put a vacancy (neutral, and +2) or a proton at each O, or a hydride beside each metal atom, relaxed, undid that and relaxed again, and kept forms that were over 0.04 eV lower with no O–O or metal–metal bond. A wider search can still find lower ones. A sputtered or ALD film isn't made so, and its structure may differ.", "known_errors": "A random sample of defects was repeated, across some tens of amorphous oxides of In or Sn with various other cations. At the same structures, 34 r²SCAN levels differed in VASP by 0.03 eV, and 70 formation energies by 0.05 (root mean squares; 2 and 4% of the gap). From each method's conduction edge, 136 levels lay on average 0.53 eV higher in r²SCAN than in the RPA with G₀W₀'s edge, and 0.38 higher in HSE06 (20 and 14% of G₀W₀'s gap). DD-PBE0's and HISS's differed from the RPA's by 2 and 4% of it (root mean squares), though their gaps are 19 and 23% wider. None of those was a one-electron level, or that of a hydroxyl's own search. The following tests are of the same methods in amorphous In–Ga–Zn oxides, and not in this film. At 34 sites r²SCAN's search was repeated with twice the effort and another seed. Of their 60 forms, 49 kept their energy within 0.05 eV. Seven came out lower, by up to 0.4 eV (about 30% of r²SCAN's gap), and four higher, by up to 0.75. Forms in five compositions were relaxed again in cells eight times as large, in r²SCAN at the lower cutoff and with no new search. Some bare vacancies then gave their electrons to the band, and fell by 0.4 to 1.5 eV (30% of r²SCAN's gap or more), so the small cell can hold forms that a film wouldn't. They were all three neutral ones whose filled level lay within 0.3 eV of the conduction edge, three of 13 from there to 0.7, and seven of nine at +1 within 0.6, but none of 13 deeper forms. With electrons kept at the defect, 39 levels moved by 0.05 eV (root mean square; 4% of that gap), and 81 formation energies by 0.06, but 20 others, in which more than five atoms move over 0.5 Å, by 0.18 (15%). Where the ionised vacancy barely stays at its site, how far it settles depends on the search. ", "lab_check": "Nothing that this method gives for defects in this film has been checked against measurements. Against six measured amorphous oxides with Sn or Mg, HSE06's gaps were on average 31% too narrow, and HISS's and DD-PBE0's 12 and 15% off (root mean squares). What follows is of the same method in oxides of In, Ga and Zn alone. We found no measured thermodynamic level or formation energy of this defect in an amorphous film, so those and their trends with composition are unchecked. In crystalline ZnO, each method makes the vacancy deep, with no stable +1 charge, as is observed. Its filled level's depth there was 32% (1.0 eV) less than its absorption peak's energy in HSE06, which misses our bar of 0.8 eV, and 9 to 11% less in DD-PBE0 and HISS. With no bar set, 53 neutral vacancies' filled levels in amorphous InGaZnO₄ were compared with the mean optical depths of states in two sorts of transistor, which were put down to vacancies only by comparison with DFT. On average HSE06's were 17 and 31% too shallow, DD-PBE0's 36 and 13% too deep, and HISS's within 15%. HSE06's gap of amorphous InGaZnO₄ is 21% under measured ones, and DD-PBE0's and HISS's are 8 to 9% over.", "cell": {"atoms": "In50 Hf10 O95", "side_Å": 12.62, "film's_density_g/cm³": 7.47}, "site": "cell 3, site 96 (In3), an O that was chosen at random, apart from its cell's others", "that_O_in_the_perfect_film": {"its_metals_(and_how_many_O_each_has)": "In at 2.08 Å (6 O), In at 2.08 Å (5 O), In at 2.10 Å (5 O)", "Bader_charge_e": -1.27, "electron's_potential_energy_over_the_mean_at_O_eV": 0.14, "atoms_within_3.5_Å_xyz": "O 0.00 0.00 0.00; In 1.84 -0.14 0.95; In -1.24 0.69 1.52; In 0.24 0.69 -1.97; O 2.21 1.14 -1.02; O -1.15 -2.32 -1.04; O 0.68 1.03 2.60; O 1.22 -2.18 1.71; O -1.67 2.57 0.63; O -2.91 -0.47 1.11; Hf 0.25 -3.21 0.08; O -1.65 -0.07 -2.79; O 1.54 -2.62 -1.39"}, "cell's_gap_eV": {"r²SCAN": 1.57, "HSE06": 2.5, "DD-PBE0": 3.13, "HISS": 3.4, "HSE06, relaxed": 2.55}, "calculated_static_permittivity_in_the_correction": 18.2, "charges": [{"charge": "+2", "starting_structures": "27, of which 1 went to another place or bonding", "film's_change": {"furthest_move": "O by 1.06 Å", "move_over_0.5_Å": "2 O and 2 In", "bonds_broken": "3 In–O and 1 Hf–O", "bonds_made": "4 In–O"}, "atoms_within_3.5_Å_xyz": "O 1.58 1.08 -0.79; In 1.82 -0.03 1.02; O -0.91 -1.93 -1.06; O 1.04 -1.89 1.58; In -1.58 1.07 1.94; O 0.54 1.06 2.48; In 0.42 1.09 -2.60; Hf 0.21 -3.08 0.08; O -2.93 -0.24 1.14; O -1.64 2.67 0.58; O -1.52 0.12 -2.88; O 1.58 -2.66 -1.42", "formation_energy_eV": {"r²SCAN": 2.77, "HSE06": 2.86, "DD-PBE0": 3.45, "HISS": 3.89, "HSE06, relaxed": 2.94}, "of_which_the_images'_correction_in_r²SCAN_eV": 0.23, "a_lower_form_one_hop_away": {"hop": "the vacancy moves", "barrier_in_r²SCAN_eV": 0.42, "formation_energy_eV": {"r²SCAN": 2.68, "HSE06": 2.71, "DD-PBE0": 3.3, "HISS": 3.66, "HSE06, relaxed": 2.77}}}, {"charge": "+1", "starting_structures": "4, of which 4 gave electrons to the conduction band", "no_form": "r²SCAN found none here, and the hybrids weren't tried."}, {"charge": "0", "starting_structures": "31, of which 7 gave electrons to the conduction band", "trapped_electrons": {"of_the_highest_filled_level": "In with 4 O has 21% (and gains 0.58 e), In with 5 O has 17% (and gains 0.49 e)", "closest_of_those_metals": "In–In at 2.82 Å, against 3.24 in the perfect film"}, "film's_change": {"furthest_move": "In by 0.87 Å", "move_over_0.5_Å": "1 In", "bonds_made": "1 In–O"}, "atoms_within_3.5_Å_xyz": "In -0.99 0.49 1.26; In 1.73 -0.18 0.91; O -1.02 -2.14 -0.97; O 2.05 1.12 -1.14; In 0.52 1.13 -2.67; O 0.71 1.06 2.74; O -1.65 2.52 0.63; O -2.84 -0.48 1.08; O 1.23 -2.26 1.71; O -1.48 0.09 -2.84; Hf 0.27 -3.25 0.09; O 1.57 -2.69 -1.40", "trapped_electrons'_Kohn–Sham_level_eV": {"r²SCAN": -0.6, "HSE06": -1.07, "DD-PBE0": -1.69, "HISS": -1.51, "HSE06, relaxed": -1.22}, "formation_energy_eV": {"r²SCAN": 3.51, "HSE06": 3.32, "DD-PBE0": 3.33, "HISS": 3.8, "HSE06, relaxed": 3.33}}], "level_(+2/0)_from_the_conduction_edge_eV": {"r²SCAN": 0.37, "HSE06": 0.23, "DD-PBE0": -0.06, "HISS": -0.04, "HSE06, relaxed": 0.19}, "that_level_with_the_lower_forms_one_hop_away_eV": {"r²SCAN": 0.41, "HSE06": 0.31, "DD-PBE0": 0.02, "HISS": 0.07, "HSE06, relaxed": 0.28}, "stable_charge_at_the_conduction_edge,_before_any_hop": {"r²SCAN": "+2", "HSE06": "+2", "DD-PBE0": "0", "HISS": "0", "HSE06, relaxed": "+2"}, "those_methods_agree_on_it": false, "notes": ["In DD-PBE0 and HISS, the other charge is the stable one after that hop."], "note_on_the_runs": "A run of rough relaxations has up to four, with the time of all and the steps of the longest.", "run_times": ["rough r²SCAN relaxations of a search, in our DFT code, 28 runs (154 to 155 atoms): 65 to 1,735 s each on 4 vCPUs (AMD EPYC, AMD EPYC 9755, Intel Xeon).", "relaxations with a learned potential, and not DFT, 2 runs (154 atoms): 7 to 8 s each on one shared H100.", "r²SCAN relaxation and single point, in our DFT code, 3 runs (154 to 155 atoms): 248 to 319 s each on 8 vCPUs (AMD EPYC, Intel Xeon).", "single points in HSE06, DD-PBE0, HISS, with the search for lower states, in our DFT code, 3 runs (154 to 155 atoms): 41 to 99 s each on one H100.", "HSE06 relaxation and single point, in our DFT code, 3 runs (154 to 155 atoms): 23 to 58 s each on one H100.", "the molecule O₂ in each method, in our DFT code (2 atoms): 53 s on one H200.", "r²SCAN force constants by finite differences, in our DFT code (155 atoms): 194 s on 8 vCPUs (Intel Xeon).", "single points in r²SCAN, HSE06, DD-PBE0, HISS, with the search for lower states, in our DFT code (155 atoms): 122 s on one H100.", "single points in HSE06, with the search for lower states, in our DFT code (155 atoms): 38 s on one H100."]}